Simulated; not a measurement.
{"subject": "Zn₂SnO₄ with Zr on 12.5% of the Sn sites (1.5×10²¹ cm⁻³)", "series": ["Dopants on 12.5% of the Sn sites of Zn₂SnO₄ (1.5×10²¹ cm⁻³)", "Zr on Sn in Zn₂SnO₄"], "host": {"name": "Zn₂SnO₄", "space_group": "P4_122", "conventional_vectors_ang": {"a": [6.133, 0.0, 0.0], "b": [0.0, 6.133, 0.0], "c": [0.0, 0.0, 8.615]}, "about": "Its lattice was relaxed beforehand in our DFT code, with r²SCAN. It's an inverse spinel with its octahedral Zn and Sn ordered.", "conduction_edge_at": "Γ", "valence_edge_at": "0.56 of the way from Γ to Z"}, "cell": {"about": "One neutral dopant in a periodic cell with the undoped lattice, so the dopants form an ordered array, all of them substitutional, with no pairs, clusters or compensating defects. It doesn't show whether so much can be dissolved, or how much of it would be active in a real sample. In particular, one neutral dopant can't form a negative DX centre by taking another's electron.", "formula": "Zn16Sn7O32Zr", "nearest_dopants_apart_ang": 8.7, "vectors_ang": [[6.133, 6.133, 0.0], [-6.133, 6.133, 0.0], [0.0, 6.133, 8.615]]}, "structure": {"method": "r²SCAN in VASP 6.6.1 (our patched build), on a k-mesh of 3×3×3, through Γ, with our own optimiser. PBEsol first relaxed 6 starts with no symmetry in a cell of 56 atoms: the dopant on its site, with its neighbours moved out or in, with a bond broken in either of two ways, and shaken. r²SCAN then relaxed the lowest few there, each with the symmetry that it nearly had, and the best once more with no symmetry and a bond stretched. A form with less symmetry is taken only if it's lower by about 0.03 eV. In r²SCAN, a dopant whose valence differs from the replaced atom's began with a moment, and unless one is given lost it, or was lower without it. A hybrid's own relaxation, which wasn't run, might trap a carrier that this leaves free.", "site": "Sn site, beside 6 O", "point_group": "2", "keeps_the_site's_symmetry": true, "dopant's_move_ang": 0.09, "bonds_ang": ["O 2.023", "O 2.023", "O 2.106", "O 2.106", "O 2.198", "O 2.198"], "the_replaced_atom's_bonds_ang": ["O 2.035", "O 2.035", "O 2.080", "O 2.080", "O 2.112", "O 2.112"], "atoms_near_the_dopant_ang": ["Zr 0.000 0.000 0.000", "O 1.527 -1.327 0.035", "O -1.527 -1.327 -0.035", "O 0.128 0.251 2.087", "O -0.128 0.251 -2.087", "O 1.505 1.599 0.093", "O -1.505 1.599 -0.093", "Zn -3.064 0.057 0.002", "Zn 3.064 0.057 -0.002", "Zn 1.705 -1.339 2.170", "Zn -1.706 -1.339 -2.170", "Sn 1.621 1.735 2.152", "Sn -1.621 1.735 -2.152", "Zn 1.531 -2.938 -1.097", "Zn -1.531 -2.939 1.097", "Zn -1.510 0.224 3.243", "Zn 1.510 0.224 -3.243", "O 2.997 0.227 2.098", "O -2.997 0.227 -2.098", "O -0.142 -2.903 -2.233", "O 0.142 -2.904 2.233", "Zn -1.519 3.227 1.059", "Zn 1.519 3.227 -1.059", "O 3.124 0.230 -2.100", "O -3.124 0.230 2.100", "O 0.132 3.225 2.235", "O -0.132 3.225 -2.235"]}, "lattice_strain": {"method": "r²SCAN in VASP 6.6.1 (our patched build): the doped cell's stress, less the undoped cell's and corrected for the plane waves' cutoff and the forces left on its atoms, over the host's stiffness. This is the strain that would free the cell, to first order, averaged over the dopant's orientations. It includes the free carriers' own effect. The bands below are at the undoped lattice, and the gap's further change is the undoped host's under this strain, in r²SCAN.", "known_error": "Against measured lattices, for 17 dopants in Si, Ge, diamond, GaAs, GaSb and two oxides, the median error in the strain over the dopants' density was 0.25 Å³, or 9%, with every sign right, which passed our check. In those oxides, Nb's in SrTiO₃ was 1% too large, and Sn's in In₂O₃ 37% too small. It has no layered host.", "mean_linear_strain_percent": 0.089, "by_axis_percent": {"across c": 0.11, "along c": 0.047}, "linear_strain_over_the_dopants'_density_ang3": 0.58, "gap's_further_change_eV": -0.01}, "bands": {"method": "Each method is a self-consistent run in VASP 6.6.1 (our patched build) on the structure above, with a Gaussian smearing of 0.08 eV and no spin–orbit coupling. Our own script unfolds its orbitals by projecting them on the host's Bloch states. A doped cell's band edge is where most of the weight of the host's edge state has gone, so the dopant's own states may lie in the gap beyond it. Where the dopant splits degenerate states, an edge or valley is the mean of those that fold onto one k-point of the cell. Changes are from the same cell with no dopant, and an edge's own shift is against the mean potential at the cores of the host's atoms beyond the dopant's neighbours. A share on an atom is that of the weight within all the atoms' spheres. Carriers count as free where over half of their orbital (or 35%, if that gives a whole number of them) lies on the host's few states nearest the edge, or nearly all on its nearest dozen, and the edge itself holds some. Two filled orbitals that share one such state evenly count as one. The plane waves reach 430 eV, with the PAW files O_GW, Sn_d, Zn_GW and Zr_sv. The array folds host states near the conduction edge onto each other, and the dopant's self-consistent potential mixes them. The scattering potential is the root-mean-square matrix element between those that first become nearly level, about 1.69 eV from the edge and 0.81 Å⁻¹ apart, times the cell's volume. Where a second band is nearly level at the same wavevector, the mean includes the element with it too, which may be zero by symmetry. In the Born approximation the rate of scattering between them goes as its square. It isn't a mobility, and says nothing of scattering between other states. It's left out where the dopant mixes them strongly with further levels. Levels are from the doped cell's valence edge, and their ranges are over the k-points that were run. The dopant's own are the states with over a quarter of their weight on it, within the energies that were looked at.", "known_error": "It missed our check on the differences between one host's dopants. In our tests on F in ZnO and Al in Si, a cutoff of 620 eV with finer grids moved the meta-GGAs' change of gap, Fermi level and mass by at most 1%. For Al in 54 atoms of Si, a finer k-mesh moved HSE06's by 3%, 1% and under 1%. The array's shape matters. For 147 dopants in two shapes of cell, scaled to one concentration, r²SCAN's change of gap differed by a median of 0.012 eV (28% of it), and for one in ten by over 0.04 eV, or more than its own size.", "HSE06, a screened hybrid": {"k_mesh": "2×2×2, shifted off Γ", "spin": "It was run without spin.", "outcome": "It gives no free carriers.", "undoped_gap_eV": 3.226, "gap_change_eV": 0.176, "conduction_edge": {"shift_eV": 0.17, "weight_kept_percent": 94, "on_the_dopant_percent": 0.7}, "valence_edge": {"shift_eV": -0.006, "weight_kept_percent": 99, "on_the_dopant_percent": 0.1, "split_between": [{"shift_eV": -0.08, "weight_percent": 10}, {"shift_eV": 0.004, "weight_percent": 88}]}, "gap_between_the_cell's_filled_and_empty_bands_at_the_k_points_run_eV": 3.371, "conduction_band_at_the_level_that_one_electron_for_each_dopant_would_reach": {"slope_over_the_undoped_band's": 1.0, "with_only_the_seven_nearest_put_down_to_the_array": 0.99, "with_the_array's_own_slowing": 0.95, "weight_kept_percent": 94, "on_the_dopant_percent": 0.8, "mostly_in_its_shell": "d", "on_the_replaced_atom_when_undoped_percent": 3.0}, "scattering_potential_for_electrons_eV_ang3": 48.0, "dopant's_own_levels": [{"shell": "d", "lies": "in the conduction band", "mean_eV": 6.56, "range_eV": [6.28, 7.01], "filled_percent": 0, "on_the_dopant_percent": 60}], "energies_looked_at_eV": [-1.1, 6.9]}, "r²SCAN, a meta-GGA": {"k_mesh": "4×4×4, shifted off Γ", "spin": "It was run without spin.", "outcome": "It gives no free carriers.", "undoped_gap_eV": 2.006, "gap_change_eV": 0.182, "conduction_edge": {"shift_eV": 0.171, "weight_kept_percent": 93, "on_the_dopant_percent": 0.7}, "valence_edge": {"shift_eV": -0.011, "weight_kept_percent": 99, "on_the_dopant_percent": 0.1}, "gap_between_the_cell's_filled_and_empty_bands_at_the_k_points_run_eV": 2.168, "conduction_band_at_the_level_that_one_electron_for_each_dopant_would_reach": {"slope_over_the_undoped_band's": 1.0, "with_only_the_seven_nearest_put_down_to_the_array": 0.98, "with_the_array's_own_slowing": 0.95, "weight_kept_percent": 94, "on_the_dopant_percent": 0.9, "mostly_in_its_shell": "d", "on_the_replaced_atom_when_undoped_percent": 2.7}, "scattering_potential_for_electrons_eV_ang3": 45.0, "dopant's_own_levels": [{"shell": "d", "lies": "in the conduction band", "mean_eV": 5.18, "range_eV": [4.64, 5.57], "filled_percent": 0, "on_the_dopant_percent": 56}], "energies_looked_at_eV": [-1.2, 5.7]}, "TASK, a meta-GGA made for band gaps": {"k_mesh": "4×4×4, shifted off Γ", "spin": "It was run without spin.", "outcome": "It gives no free carriers.", "undoped_gap_eV": 2.892, "gap_change_eV": 0.189, "conduction_edge": {"shift_eV": 0.176, "weight_kept_percent": 94, "on_the_dopant_percent": 0.6}, "valence_edge": {"shift_eV": -0.014, "weight_kept_percent": 99, "on_the_dopant_percent": 0.1}, "gap_between_the_cell's_filled_and_empty_bands_at_the_k_points_run_eV": 3.063, "conduction_band_at_the_level_that_one_electron_for_each_dopant_would_reach": {"slope_over_the_undoped_band's": 1.0, "with_only_the_seven_nearest_put_down_to_the_array": 0.99, "with_the_array's_own_slowing": 0.93, "weight_kept_percent": 93, "on_the_dopant_percent": 1.0, "mostly_in_its_shell": "d", "on_the_replaced_atom_when_undoped_percent": 3.1}, "scattering_potential_for_electrons_eV_ang3": 54.0, "dopant's_own_levels": [{"shell": "d", "lies": "in the conduction band", "mean_eV": 5.76, "range_eV": [5.3, 6.2], "filled_percent": 0, "on_the_dopant_percent": 57}], "energies_looked_at_eV": [-1.2, 6.6]}, "LAK, a meta-GGA made for gaps and bonding": {"k_mesh": "4×4×4, shifted off Γ", "spin": "It was run without spin.", "outcome": "It gives no free carriers.", "undoped_gap_eV": 2.263, "gap_change_eV": 0.179, "conduction_edge": {"shift_eV": 0.168, "weight_kept_percent": 93, "on_the_dopant_percent": 0.7}, "valence_edge": {"shift_eV": -0.011, "weight_kept_percent": 99, "on_the_dopant_percent": 0.1}, "gap_between_the_cell's_filled_and_empty_bands_at_the_k_points_run_eV": 2.422, "conduction_band_at_the_level_that_one_electron_for_each_dopant_would_reach": {"slope_over_the_undoped_band's": 1.0, "with_only_the_seven_nearest_put_down_to_the_array": 0.98, "with_the_array's_own_slowing": 0.95, "weight_kept_percent": 94, "on_the_dopant_percent": 0.9, "mostly_in_its_shell": "d", "on_the_replaced_atom_when_undoped_percent": 2.8}, "scattering_potential_for_electrons_eV_ang3": 45.0, "dopant's_own_levels": [{"shell": "d", "lies": "in the conduction band", "mean_eV": 5.29, "range_eV": [4.85, 5.72], "filled_percent": 0, "on_the_dopant_percent": 61}], "energies_looked_at_eV": [-1.2, 5.9]}, "agreement": "The methods agree on the number of free carriers. At the undoped lattice the gap widens in HSE06, r²SCAN, TASK and LAK."}, "run_times": ["PBEsol relaxation of a doped cell in VASP, 6 runs (56 atoms): 264 to 667 s each on 8 vCPUs (AMD EPYC, Intel Xeon).", "r²SCAN relaxation of a doped cell in VASP, 2 runs (56 atoms): 1,390 to 2,371 s each on 32 vCPUs (AMD EPYC).", "r²SCAN stress of the doped cell in VASP (56 atoms): 979 s on 32 vCPUs (AMD EPYC).", "r²SCAN stress of the undoped cell in VASP (56 atoms): 788 s on 32 vCPUs (AMD EPYC).", "r²SCAN bands of the doped cell in VASP (56 atoms): 1,551 s on 32 vCPUs (Intel Xeon).", "r²SCAN bands of the undoped cell in VASP (56 atoms): 653 s on 32 vCPUs (AMD EPYC).", "TASK bands of the doped cell in VASP (56 atoms): 910 s on 32 vCPUs (AMD EPYC).", "TASK bands of the undoped cell in VASP (56 atoms): 487 s on 32 vCPUs (AMD EPYC).", "LAK bands of the doped cell in VASP (56 atoms): 997 s on 32 vCPUs (Intel Xeon).", "LAK bands of the undoped cell in VASP (56 atoms): 460 s on 32 vCPUs (AMD EPYC).", "HSE06 bands of the doped cell in VASP (56 atoms): 3,887 s on 32 vCPUs (Intel Xeon).", "HSE06 bands of the undoped cell in VASP (56 atoms): 4,533 s on 32 vCPUs (AMD EPYC)."]}